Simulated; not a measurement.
{"formula": "Pt8Cu2Al", "space_group": "C2/m", "property": "Bader charges", "method": {"name": "r²SCAN, with Bader's analysis of the density", "program": "our DFT code", "known_error": "In our tests on over 100 crystals, our DFT code's and VASP's mean charges of an element differed by 0.01 e in the median, and by about 0.3 e at most, in perchlorates, where our DFT code's match a calculation with all the electrons."}, "notes": ["Sites are numbered by element in the order of the structure's list, and are given only where an element's atoms differ by 0.05 e or more.", "A Bader charge is not an oxidation state: in a salt it's usually smaller, and in an alloy it also counts how the atoms share the space.", "Our own script averages the atoms' charges, and gives any maximum of the density on a bond between two like atoms of a non-metal or metalloid to those atoms.", "Electrons between the atoms, as in an electride, count as an atom's unless the density has a maximum there.", "The values leave out spin–orbit coupling."], "values": {"mean_charges_e": {"Pt": -0.38, "Cu": 0.42, "Al": 2.23}, "charges_of_unlike_sites_e": {"Pt1": -0.37, "Pt2": -0.36, "Pt3": -0.44, "Pt4": -0.37}, "mean_basin_volumes_Å3": {"Pt": 16.8, "Cu": 10.3, "Al": 4.8}}, "structure": {"cell": {"a": 13.851, "b": 3.909, "c": 6.128, "beta": 105.8}, "sites": [["Pt", "4i", 0.0948, 0, 0.4461], ["Pt", "4i", 0.1805, 0, 0.9164], ["Pt", "4i", 0.3627, 0, 0.8134], ["Pt", "4i", 0.4524, 0, 0.2737], ["Cu", "4i", 0.2736, 0, 0.3656], ["Al", "2a", 0, 0, 0]], "relaxed_in": "r²SCAN", "starting_structure": "a calculated one from the Alexandria database"}, "ground_state": {"method": "r²SCAN", "program": "our DFT code", "energy_above_hull_meV_per_atom": 46, "magnetic_order": "none"}, "run_times": {"this_property": ["Our DFT code, r²SCAN single point with Bader charges (11 atoms, 600 k-points): 21 s on 16 vCPUs (Intel Xeon)."]}}